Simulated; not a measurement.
{"formula": "SrScSi4", "space_group": "Pbam", "property": "relaxed structure and formation energy", "method": {"name": "r²SCAN", "program": "dft", "known_error": "On alloys and other crystals with few anions or none in our tests, it missed measured formation enthalpies by 0.05 eV per atom and volumes by 1.5% on average. Its competing phases and elements may have used any of our builds. Put on one zero, their energies agreed within 0.13 meV per atom in nine of ten, but about one magnetic run in fifty ended in another state."}, "notes": ["A learned potential took the relaxation's first steps, and DFT finished it. No distortion of lower symmetry was looked for, except any that an order of spins or orbitals brings, so the crystal may be unstable against one.", "The hull is built from a list of measured and predicted phases of these elements, in the same method. Most of those were relaxed by a learned potential and then loosely by DFT, which in a few left the potential's cell as it was.", "In our tests the cohesive energies of 22 transition metals missed by 0.4 eV per atom on average, and a compound carries its elements' errors in proportion.", "The states at the Fermi level are averaged over about 0.1 eV.", "A label such as Si1 counts that element's sites, in the structure's order.", "Our list of phases has no other structure of this formula, so none was compared."], "structure": {"cell": {"a": 7.782, "b": 15.262, "c": 4.087}, "sites": [["Sr", "4g", 0.1209, 0.1524, 0], ["Sc", "4g", 0.1277, 0.4134, 0], ["Si", "4h", 0.0286, 0.6927, 0.5], ["Si", "4h", 0.128, 0.9558, 0.5], ["Si", "4h", 0.1234, 0.5454, 0.5], ["Si", "4h", 0.2263, 0.8076, 0.5]], "relaxed_in": "r²SCAN", "before_relaxation": {"source": "a calculated one from the Alexandria database", "space_group": "Pbam", "cell": {"a": 7.684, "b": 15.624, "c": 4.081}, "sites": [["Sr", "4g", 0.1222, 0.1546, 0], ["Sc", "4g", 0.1279, 0.4133, 0], ["Si", "4h", 0.0298, 0.6911, 0.5], ["Si", "4h", 0.1255, 0.9541, 0.5], ["Si", "4h", 0.1256, 0.5446, 0.5], ["Si", "4h", 0.223, 0.8076, 0.5]]}}, "values": {"formation_energy_eV_per_atom": -0.398, "energy_above_hull_meV_per_atom": 103, "cohesive_energy_eV_per_atom": 4.48, "band_gap_eV": 0.0, "states_at_fermi_level_per_eV_per_atom": 0.41, "unenhanced_sommerfeld_coefficient_mJ_per_K2_per_mol_of_atoms": 0.98, "density_g_per_cm3": 3.35, "volume_Å3_per_atom": 20.23, "magnetic_order": "none", "dimensions_of_bonding": 3, "is_polar": false, "nearest_neighbours_Å": {"Si–Si": 2.33, "Sc–Si": 2.84, "Sr–Si": 3.26}, "neighbours": {"Sr": "14 Si at 3.26 to 3.63 Å", "Sc": "10 Si at 2.84 to 2.90 Å and 1 Sc at 3.31 Å", "Si1": "3 Si (1 at 2.33, 1 at 2.35 and 1 at 2.37 Å), 2 Sc at 2.88 Å and 4 Sr (2 at 3.33 and 2 at 3.46 Å)", "Si2": "3 Si (1 at 2.37, 1 at 2.39 and 1 at 2.41 Å), 2 Sc at 2.87 Å and 4 Sr (2 at 3.26 and 2 at 3.63 Å)", "Si3": "3 Si at 2.37 Å, 4 Sc (2 at 2.87 and 2 at 2.90 Å) and 2 Sr at 3.29 Å", "Si4": "3 Si (1 at 2.33, 1 at 2.35 and 1 at 2.39 Å), 2 Sc at 2.84 Å and 4 Sr (2 at 3.35 and 2 at 3.44 Å)"}, "shortest_distances_of_other_pairs_Å": {"Sr–Sc": 3.97}, "lowest_mixture_of_other_formulas": [{"formula": "SrSi2", "space_group": "P4_132", "share_of_atoms": 0.5, "formation_energy_eV_per_atom": -0.424, "structure_is_from": "the Materials Project"}, {"formula": "ScSi", "space_group": "Cmcm", "share_of_atoms": 0.333, "formation_energy_eV_per_atom": -0.87, "structure_is_from": "the Materials Project"}, {"formula": "Si", "share_of_atoms": 0.167}], "energy_above_that_mixture_meV_per_atom": 103}, "notes_on_the_results": {"notes": ["The formation energy is relative to fcc Sr (ferromagnetic in r²SCAN, unlike the real metal; the moments lower that metal by about 8 meV per Sr atom), hcp Sc (ferromagnetic in r²SCAN, unlike the real metal; the moments lower that metal by about 40 meV per Sc atom) and diamond Si.", "No lower state came from starting with parallel or opposed spins."]}, "run_times": {"relaxation_and_ground_state": ["The learned potential PET-MAD, first guess at the structure, which DFT may not use (24 atoms): 10 s on 4 vCPUs (AMD EPYC).", "r²SCAN single point (24 atoms, 24 k-points, spin-polarised): 36 s on 4 vCPUs (Intel Xeon).", "r²SCAN single point, 10 runs: from 5 s (24 atoms, 80 k-points, light settings) to 30 s (48 atoms, 48 k-points, spin-polarised, light settings) on 16 vCPUs, summing to 2.9 min.", "r²SCAN relaxation (24 atoms, 80 k-points, 6 steps): 11 s on 16 vCPUs (AMD EPYC).", "r²SCAN single point with band energies (24 atoms, 96 k-points, bands at 114 k-points): 23 s on 16 vCPUs (Intel Xeon).", "Together these used 59 vCPU-minutes."]}}